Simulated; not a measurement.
{"formula": "Nb2V3Ga", "space_group": "P6_3/mmc", "property": "electric field gradients and quadrupole couplings", "method": {"name": "r²SCAN", "program": "dft", "known_error": "In our tests on 74 crystals, 83 quadrupole couplings of various elements lay typically 10% from the measured ones, and within 25% four times in five, though small ones can be far off."}, "notes": ["The gradients are for atoms at rest. Vzz is the tensor's principal value of largest size. A coupling is the size of eQVzz/h, for the isotope's tabulated quadrupole moment Q (Stone, IAEA, INDC(NDS)-0833, 2021)."], "caution": "Some of these results are doubtful; see the notes after them.", "structure": {"cell": {"a": 4.905, "c": 8.654}, "sites": [["Nb", "4f", "1/3", "2/3", 0.061], ["V", "6h", 0.8283, 0.6566, 0.25], ["Ga", "2a", 0, 0, 0]], "relaxed_in": "r²SCAN", "starting_structure": "a guess, made by putting other elements into another crystal's structure, and relaxing or resizing it with learned potentials"}, "values": {"sites": {"Nb": {"Vzz_1e21_V_per_m2": -3.04, "asymmetry": 0.0, "isotope": "93Nb", "quadrupole_coupling_size_MHz": 23.5, "highest_NQR_line_MHz": 3.92}, "V": {"Vzz_1e21_V_per_m2": 2.82, "asymmetry": 0.11, "isotope": "51V", "quadrupole_coupling_size_MHz": 3.54, "highest_NQR_line_MHz": 0.758}, "Ga": {"Vzz_1e21_V_per_m2": -2.55, "asymmetry": 0.0, "Vzz_axis": "along c", "isotope": "69Ga", "quadrupole_coupling_size_MHz": 10.5, "highest_NQR_line_MHz": 5.27}}}, "ground_state": {"method": "r²SCAN", "program": "dft", "energy_above_hull_meV_per_atom": 25, "magnetic_order": "none"}, "notes_on_the_results": {"notes": ["By Löwdin's projections, Ga's p orbital along the axis of Vzz holds 0.91 electrons, and the two across it 0.92 each on average. These counts move charge from anions to cations, so they compare only between sites with like neighbours, and to about 0.03 electron. In our tests an imbalance of under 0.2 electron followed the gradient poorly.", "At Nb and V, a coarser mesh of k-points may change the gradient by up to a quarter, or by 0.04 × 10²¹ V/m² where it is small."]}, "run_times": {"this_property": ["r²SCAN single point with electric field gradients (12 atoms, 1,352 k-points): 8 s on 16 vCPUs (AMD EPYC).", "r²SCAN single point with electric field gradients (12 atoms, 600 k-points): 16 s on 4 vCPUs (AMD EPYC).", "r²SCAN single point (12 atoms, 600 k-points): 22 s on 4 vCPUs (AMD EPYC).", "Together these used 4.7 vCPU-minutes."]}}